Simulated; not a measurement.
{"formula": "ErPdGa2", "space_group": "Cmcm", "property": "electric field gradients and quadrupole couplings", "method": {"name": "r²SCAN", "program": "our DFT code", "known_error": "In our tests on 74 crystals, 83 quadrupole couplings of various elements lay typically 10% from the measured ones, and within 25% four times in five, though small ones can be far off."}, "notes": ["The gradients are for atoms at rest. Vzz is the tensor's principal value of largest size. A coupling is the size of eQVzz/h, for the isotope's tabulated quadrupole moment Q (Stone, IAEA, INDC(NDS)-0833, 2021).", "The gradient at Pd is what is left of large parts that cancel. In our repeats of gradients over 0.3 × 10²¹ V/m² that passed our other checks, our DFT code's and VASP's sizes differed by over a quarter at 3 of 36 sites of Pd and 12 of 55 of Pt.", "In our tests on five metals of lanthanides with 4f in the core, each relaxed in both codes, our DFT code's and VASP's gradients at atoms other than the lanthanide and Pt differed by up to a quarter, and small ones and their asymmetries by more.", "Any hyperfine field from the 4f moments of Er is left out.", "The remaining notes are on the crystal's structure and ground state.", "Er is calculated as trivalent, with its 4f electrons held in the core, so their moment and levels are left out. Its PAW file is pslibrary's, regenerated with an added f projector that was set by agreement with VASP."], "caution": "Some of these results are doubtful; see the notes after them.", "values": {"sites": {"Er": {"Vzz_1e21_V_per_m2": null}, "Pd": {"Vzz_1e21_V_per_m2": -3.92, "asymmetry": 0.94, "isotope": "105Pd", "quadrupole_coupling_size_MHz": 62.5, "highest_NQR_line_MHz": 16.7}, "Ga": {"Vzz_1e21_V_per_m2": 3.79, "asymmetry": 0.25, "Vzz_axis": "at 81° to its shortest bond (to Ga)", "isotope": "69Ga", "quadrupole_coupling_size_MHz": 15.7, "highest_NQR_line_MHz": 7.92}}}, "structure": {"cell": {"a": 4.378, "b": 10.006, "c": 6.543}, "sites": [["Er", "4c", 0, 0.0884, 0.25], ["Pd", "4c", 0, 0.7992, 0.25], ["Ga", "8f", 0, 0.3729, 0.0537]], "relaxed_in": "r²SCAN", "starting_structure": "a calculated one from the Materials Project"}, "ground_state": {"method": "r²SCAN", "program": "our DFT code", "energy_above_hull_meV_per_atom": 0, "magnetic_order_without_4f_moments": "none"}, "notes_on_the_results": {"notes": ["In 10²¹ V/m², Vzz comes out as +7.09 (asymmetry 0.94) at Er. That isn't given as a value, since the 4f electrons are frozen as a round shell, which leaves out their own gradient.", "By Löwdin's projections, Ga's p orbital along the axis of Vzz holds 0.72 electrons, and the two across it 0.82 each on average. These counts move charge from anions to cations, so they compare only between sites with like neighbours, and to about 0.03 electron. In our tests an imbalance of under 0.2 electron followed the gradient poorly.", "At Pd, a coarser mesh of k-points may change the gradient by up to a quarter, or by 0.04 × 10²¹ V/m² where it is small.", "Where the asymmetry is near 1, Vzz's sign and axis say little."]}, "run_times": {"this_property": ["Our DFT code, r²SCAN single point with electric field gradients, 2 runs (8 atoms): 16 s (1,350 k-points) and 28 s (2,688 k-points) on 16 vCPUs (AMD EPYC).", "Our DFT code, r²SCAN single point (8 atoms, 600 k-points): 36 s on 4 vCPUs (AMD EPYC).", "Together these used 14 vCPU-minutes."]}}